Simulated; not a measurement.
{"formula": "BaSn2Cl6", "space_group": "C2/m", "property": "Bader charges", "method": {"name": "r²SCAN+rVV10, with Bader's analysis of the density", "program": "our DFT code", "known_error": "In our tests on over 100 crystals, our DFT code's and VASP's mean charges of an element differed by 0.01 e in the median, and by about 0.3 e at most, in perchlorates, where our DFT code's match a calculation with all the electrons."}, "notes": ["A Bader charge is not an oxidation state: in a salt it's usually smaller, and in an alloy it also counts how the atoms share the space.", "Our own script averages the atoms' charges, and gives any maximum of the density on a bond between two like atoms of a non-metal or metalloid to those atoms.", "The values leave out spin–orbit coupling.", "The remaining notes are on the crystal's structure and ground state.", "The gap of a halide in r²SCAN+rVV10 is typically 25 to 35% too narrow, by our tests."], "caution": "The crystal's structure or ground state is in some doubt; see the notes after the results.", "structure": {"cell": {"a": 11.079, "b": 5.437, "c": 9.778, "beta": 114.28}, "sites": [["Ba", "2a", 0, 0, 0], ["Sn", "4i", 0.2201, 0, 0.6545], ["Cl", "4i", 0.0012, 0, 0.6789], ["Cl", "4i", 0.2889, 0, 0.293], ["Cl", "4i", 0.3329, 0, 0.9476]], "relaxed_in": "r²SCAN+rVV10", "starting_structure": "a calculated one from the Alexandria database"}, "values": {"mean_charges_e": {"Ba": 1.65, "Sn": 1.3, "Cl": -0.71}, "mean_basin_volumes_Å3": {"Ba": 26.9, "Sn": 26.1, "Cl": 30.9}}, "ground_state": {"method": "r²SCAN+rVV10", "program": "our DFT code", "energy_above_hull_meV_per_atom": 49, "magnetic_order": "none"}, "notes_on_the_results": {"notes": ["The remaining notes are on the crystal's structure and ground state.", "The crystal's relaxation moved far from the starting structure."]}, "run_times": {"this_property": ["Our DFT code, r²SCAN+rVV10 single point with Bader charges (9 atoms, 192 k-points): 5 s on 16 vCPUs (AMD EPYC)."]}}